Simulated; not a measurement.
{"formula": "Sr2Au4SnSi3", "space_group": "P-4m2", "property": "plasma frequency and Fermi velocity", "method": {"name": "r²SCAN", "program": "The DFT code and BoltzTraP2 26.3.1", "known_error": "In our tests on 28 metals, its plasma frequencies missed the measured ones by 13% in the median and were mostly too high, most of all in the magnets Fe and FeSn, at 1.7 and 2.6 times the measured."}, "notes": ["BoltzTraP2 interpolated the bands from 252 irreducible k-points. The sums over the Fermi surface are at 300 K, without spin–orbit coupling. The plasma frequency is Drude's, unscreened. All electrons are taken to have one mean free path λ, which isn't calculated. Correlations that make electrons heavier are left out."], "structure": {"cell": {"a": 4.433, "c": 10.795}, "sites": [["Sr", "2g", 0, 0.5, 0.2385], ["Au", "1a", 0, 0, 0], ["Au", "1b", 0.5, 0.5, 0], ["Au", "2g", 0, 0.5, 0.6504], ["Sn", "1c", 0.5, 0.5, 0.5], ["Si", "1d", 0, 0, 0.5], ["Si", "2g", 0, 0.5, 0.8769]], "relaxed_in": "r²SCAN", "starting_structure": "a calculated one from the Alexandria database"}, "values": {"plasma_frequency_eV": 5.29, "rms_fermi_velocity_1e5_m_per_s": 8.24, "resistivity_times_mean_free_path_1e-16_ohm_m2": 15.0, "lowest_plasma_frequency_eV": 4.75, "highest_plasma_frequency_eV": 5.54, "resistivity_times_mean_free_path_along_best_axis_1e-16_ohm_m2": 13.5, "resistivity_times_mean_free_path_along_worst_axis_1e-16_ohm_m2": 19.2}, "ground_state": {"method": "r²SCAN", "program": "dft", "energy_above_hull_meV_per_atom": 44, "magnetic_order": "none"}, "notes_on_the_results": {"notes": ["The plasma frequency is 5.54 eV in the ab plane and 4.75 along c, with a root mean square of 5.29. On their own k-mesh, these sums have 0.33 states per eV and atom at the Fermi level.", "The resistivity times λ is 13.5 × 10⁻¹⁶ Ω m² in the ab plane and 19.2 along c, with a harmonic mean of 15.0."]}, "run_times": {"this_property": ["r²SCAN single point with band energies (10 atoms, 200 k-points, bands at 50 k-points): 22 s on 4 vCPUs (AMD EPYC).", "r²SCAN single point with band energies, 4 runs (10 atoms, 200 k-points): from 12 s (bands at 105 k-points) to 41 s (bands at 320 k-points) on 16 vCPUs, summing to 1.7 min.", "BoltzTraP2, band interpolation and Boltzmann transport, 3 runs (10 atoms, 5 bands): from 7 s (50 irreducible k-points) to 9 s (105 irreducible k-points) on 4 vCPUs (Intel Xeon), summing to 23 s.", "Together these used 30 vCPU-minutes."]}}